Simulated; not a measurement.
{"formula": "MnCu3", "space_group": "Pm-3m", "property": "vacancy", "of": {"defect": "Mn vacancy", "charge": 0}, "method": {"name": "r²SCAN supercell, relaxed in a fixed cell", "program": "dft", "known_error": "In 25 pure metals the vacancy's energy was 0.3 eV from the measured one on average and up to 1.1 eV off; no alloy or metallic compound was checked, and of magnetic compounds only two oxides, whose O vacancies were 0.3 and 0.9 eV too high."}, "notes": ["It is in an antiferromagnetic supercell of 64 atoms that repeats every 10.3 Å.", "In the compound the chemical potential of Mn is at most its element's, and wherever it is lower, the vacancy costs less by as much.", "The remaining notes are on the crystal's structure and ground state.", "r²SCAN can give a metal moments that are too large, or that the real one lacks, and can choose the wrong order."], "caution": "The crystal's structure or ground state is in some doubt; see the notes after the results.", "values": {"formation_energy_with_its_atom_put_in_its_element_eV": 1.43, "the_same_with_no_atom_moved_eV": 1.5, "element_as": "antiferromagnetic δ-Mn (space group Im-3m, lower in r²SCAN than its usual form)", "change_of_net_moment_muB": 4.3}, "structure": {"cell": {"a": 3.673}, "sites": [["Mn", "1a", 0, 0, 0], ["Cu", "3c", 0, 0.5, 0.5]], "relaxed_in": "r²SCAN", "starting_structure": "an ordered model of a disordered alloy, made by putting other elements into a structure from the Materials Project or the Crystallography Open Database and relaxing it with the learned potential PET-OMat"}, "ground_state": {"method": "r²SCAN", "program": "dft", "energy_above_hull_meV_per_atom": 51, "magnetic_order": "antiferromagnetic"}, "notes_on_the_results": {"notes": ["Relaxing moves the nearest atoms: 12 Cu by 0.05 Å inwards on average.", "The final run's finer k-points raised the vacancy's energy by 0.08 eV, which is included. A learned potential (PET-OMat) gave DFT its first guess, and found no other low minimum by pushing the atoms around this vacancy.", "The remaining notes are on the crystal's structure and ground state.", "Another structure of this formula, one from the Materials Project in space group P6_3/mmc, lies 16 meV per atom below the crystal.", "In its magnetic order, a distortion strains the crystal by up to 1.4%, which is averaged out in the structure that is given."]}, "run_times": {"this_property": ["The learned potential PET-OMat, relaxations of a supercell with a vacancy (63 atoms, 1 defect position): 32 s on 16 vCPUs (AMD EPYC).", "r²SCAN relaxation in a fixed cell, 2 runs (3×3×3 k-mesh, spin-polarised, 4 steps): 63 s (64 atoms) and 2.1 min (63 atoms) on 16 vCPUs.", "r²SCAN single point, 3 runs (spin-polarised): from 15 s (8 atoms, 1,600 k-points) to 2.8 min (63 atoms, 200 k-points) on 16 vCPUs (AMD EPYC), summing to 3.8 min.", "r²SCAN single point (8 atoms, 216 k-points, spin-polarised): 10 s on 4 vCPUs (AMD EPYC).", "Together these used 2.0 vCPU-hours.", "Its runs, timed or not, include those on the perfect crystal, but not any shared ones behind its element's energy."]}}